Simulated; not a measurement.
{"formula": "LaScCu2Si2", "space_group": "P-3m1", "property": "orbital make-up of the electronic states", "method": {"name": "r²SCAN, with Löwdin's projections of the states", "program": "our DFT code", "known_error": "In our tests on 61 crystals, our DFT code and VASP agreed within 0.05 eV on a centre and 1 point on a share nine times in ten, but another choice of orbitals often changes a share by 10 to 60% of itself, and typically moves a centre by 0.1 eV, or by 0.3 for an early metal's d and 0.7 for a metal's p."}, "notes": ["Our DFT code projects the states on free atoms' orbitals, made orthogonal by Löwdin's method, and our own script averages over energy, so counts and shares are approximate.", "A shell's centre is the mean energy of the middle 80% of its filled states, over all its element's atoms, and its marks are the means around their 10% and 90% points. Its count includes its share of the bonds, so a formally empty shell has one too.", "Energies are from the Fermi level, and states are counted down to −12 eV, or −17 for La 5d, Sc 3d and Si 3p. A shell may have gaps between its marks, so its centre is a mean and needn't be a level. Weight in a distant band can pull a mark far out, and the centre too.", "Densities of states are of both spins, and are converged to about 5%, except beside narrow peaks and in dips. Those at the Fermi level are averaged over about 0.1 eV, so beside a steep edge they take in its tail.", "The rest of the states lies in shells that aren't named, such as most elements' outer s, or in no orbital, as between the atoms. Most metals' empty p shells aren't projected on, so their neighbours' counts and shares take in part of that weight.", "The d shells of La and Sc are wide enough to take in part of the neighbours' states, so their weight in the filled states and at the Fermi level can be too high.", "The f shell of La is empty in the free atom, so its count is mixed in from other states, and its weight in the filled states and at the Fermi level depends much on the projection."], "values": {"filled_shells": {"La 5d": {"electrons_per_atom": 2.2, "centre_eV": -2.33, "lower_mark_eV": -7.0, "upper_mark_eV": -0.4}, "La 4f": {"electrons_per_atom": 0.2, "centre_eV": -1.76, "lower_mark_eV": -4.9, "upper_mark_eV": -0.3}, "Sc 3d": {"electrons_per_atom": 1.9, "centre_eV": -2.54, "lower_mark_eV": -6.5, "upper_mark_eV": -0.5}, "Cu 3d": {"electrons_per_atom": 9.7, "centre_eV": -3.62, "lower_mark_eV": -4.4, "upper_mark_eV": -2.6}, "Si 3p": {"electrons_per_atom": 3.4, "centre_eV": -2.72, "lower_mark_eV": -5.1, "upper_mark_eV": -0.8}}, "states_at_the_fermi_level_per_eV_per_atom": 0.34, "mean_states_per_eV_per_atom_in_ranges_from_the_fermi_level": {"−1.5 to 0 eV": 0.52, "−0.3 to 0 eV": 0.28, "0 to 0.3 eV": 0.41, "0 to 1.5 eV": 0.46}, "shares_at_the_fermi_level_percent": {"La 5d": 32, "Sc 3d": 27, "Si 3p": 18, "Cu 3d": 11, "La 4f": 2, "the rest": 9}, "states_at_the_fermi_level_per_eV_per_atom_of_its_element": {"La 5d": 0.66, "La 4f": 0.04, "Sc 3d": 0.56, "Cu 3d": 0.11, "Si 3p": 0.18}}, "structure": {"cell": {"a": 4.153, "c": 7.378}, "sites": [["La", "1a", 0, 0, 0], ["Sc", "1b", 0, 0, 0.5], ["Cu", "2d", "1/3", "2/3", 0.3136], ["Si", "2d", "1/3", "2/3", 0.7158]], "relaxed_in": "r²SCAN", "starting_structure": "a calculated one from the Alexandria database"}, "ground_state": {"method": "r²SCAN", "program": "our DFT code", "energy_above_hull_meV_per_atom": 0, "magnetic_order": "none"}, "notes_on_the_results": {"notes": ["Within 1.5 eV of the Fermi level the density of states, per eV and atom and averaged over about 0.1 eV, is highest (0.95) at −1.45 eV. It stays above half of that from −2.23 to −0.73 eV, which reaches beyond those 1.5 eV. Within 1.5 eV of the Fermi level it is lowest (0.26) at −0.15 eV."]}, "run_times": {"this_property": ["Our DFT code, r²SCAN single point with density of states (6 atoms, 500 k-points, 2,916-point k-mesh for the density of states): 10 s on 16 vCPUs (AMD EPYC)."]}}